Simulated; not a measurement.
{"material": "Os2Al3", "space_group": "I4/mmm (139)", "method": "Plane-wave PAW DFT in our DFT code, on a perfect, fully ordered crystal, which may really be disordered, or stable only at another pressure or temperature. The main method, r²SCAN, relaxed it at 0 K within its space group, and searched its primitive cell for a lower electronic or magnetic state. Its Fermi surface is in r²SCAN, PBEsol, LAK (the meta-GGA of Lebeda, Aschebrock and Kümmel), HSE06 and r²SCAN with spin–orbit coupling, all from that structure and any moments, with no further search. Spin–orbit coupling is left out unless it's named. The interpolated bands were cut into sheets at a row of energies, for a thermal mean at 295 K, and Chambers's formula was summed over the electrons' semiclassical orbits on them, without magnetic breakdown. Except in any section on phonons, the scattering isn't calculated. Every state is assumed to have either the same mean free path λ or the same relaxation time, whose size then cancels from the weak-field Hall coefficient.", "definitions": "The Hall tensor R is that of E = (R B) × J, and is negative for electrons. Its mean is a third of its trace. The Hall density is 1/|eR|, from that mean, and counts the carriers only for a single round pocket. ρλ is the resistivity times an equal path, and its mean is that of the mean conductivity. The Hall mobility is the size of the mean R over the mean resistivity, so in an anisotropic metal it mixes directions. It's left out where the anisotropy is extreme, or puts it above the mobility for every choice of axes. The ballistic conductance is per area of the named plane. x lies along a, y in the plane of a and b, and z at right angles to both.", "tests": "Our tests, as shares of a Hall tensor's largest component (or of 0.5e-10 m³/C, if that is more), for assumed scattering: in the main method, finer meshes and sheets moved about 4,000 metals' tensors at 0 K by a median 0.3%, about one in 100 by over 10%, and the worst by 56%. Our own sum over the triangles stands in for the orbits where the usual sheets failed, where ρλ differs over tenfold between directions, or where the tensors at 0 and 295 K lie very far apart. In PBEsol, VASP with BoltzTraP2 repeated 131 cells of up to 8 atoms within a median 2.5% for equal paths and 5% for equal times, though a tenth were over about 20% off, and the worst 73%. The finer settings moved the mean transverse magnetoresistance at 100 T nm by a median 0.3% of itself and up to 20%, where it's over 0.001%. HSE06's k-mesh is twice as coarse as the others', and neither it nor the phonons' meshes were tested.", "lab_check": "Our Hall coefficients missed their lab check, which was fixed beforehand for equal paths. In 15 nonmagnetic compounds at room temperature, two of them silicides and none an aluminide, the main method's differed from the measured ones by a median 59%, with one sign wrong, and 5 of 14 elements' signs were wrong too. For equal times the compounds' differed by 57%, with no sign wrong. With the phonons' own scattering they differed by 39%, with no sign wrong, in the 14 that gave a value. Most of the measurements are of films or were read off figures, and three doubtful ones were left out. Other studies of three of our worst misses, which we looked for only afterwards, differ from those used by up to tenfold and lie nearer to ours, so these figures may overstate our errors up to twofold.", "series": ["The Al–Os system: Hall coefficients"], "doubts": ["Some of these results are doubtful; see the notes after them."], "with_the_phonons'_scattering": "Its phonons weren't calculated, so its stability is unchecked too.", "Hall_coefficient_at_295_K_for_assumed_scattering_1e-10_m3_C": {"r²SCAN": {"equal_mean_free_paths": {"field along a": 2.17, "field along c": 4.88, "mean": 3.07}, "equal_relaxation_times": {"field along a": 2.58, "field along c": 4.79, "mean": 3.32}}, "PBEsol": {"equal_mean_free_paths": {"field along a": 2.19, "field along c": 4.97, "mean": 3.12}, "equal_relaxation_times": {"field along a": 2.68, "field along c": 4.57, "mean": 3.31}}, "LAK": {"equal_mean_free_paths": {"field along a": 2.1, "field along c": 5.04, "mean": 3.08}, "equal_relaxation_times": {"field along a": 2.39, "field along c": 5.05, "mean": 3.28}}, "HSE06": {"equal_mean_free_paths": {"field along a": 2.27, "field along c": 4.13, "mean": 2.89}, "equal_relaxation_times": {"field along a": 2.64, "field along c": 4.87, "mean": 3.39}}, "r²SCAN with spin–orbit coupling": {"equal_mean_free_paths": {"field along a": 2.4, "field along c": 5.72, "mean": 3.51}, "equal_relaxation_times": {"field along a": 2.29, "field along c": 3.68, "mean": 2.75}}}, "its_mean_for_equal_paths": {"sign": "All 5 methods with a value have it positive, though they share that assumption.", "range_across_methods_1e-10_m3_C": 0.62, "as_percent_of_their_mean_size": 20.0}, "from_that_mean": {"r²SCAN": {"sign": "as of holes", "Hall_density_1e22_per_cm3": 2.03, "Hall_density_per_atom": 0.278, "Hall_mobility_for_each_nm_of_path_cm2_V_s": 1.93}, "PBEsol": {"sign": "as of holes", "Hall_density_1e22_per_cm3": 2.0, "Hall_density_per_atom": 0.274, "Hall_mobility_for_each_nm_of_path_cm2_V_s": 2.04}, "LAK": {"sign": "as of holes", "Hall_density_1e22_per_cm3": 2.03, "Hall_density_per_atom": 0.277, "Hall_mobility_for_each_nm_of_path_cm2_V_s": 1.92}, "HSE06": {"sign": "as of holes", "Hall_density_1e22_per_cm3": 2.16, "Hall_density_per_atom": 0.295, "Hall_mobility_for_each_nm_of_path_cm2_V_s": 1.63}, "r²SCAN with spin–orbit coupling": {"sign": "as of holes", "Hall_density_1e22_per_cm3": 1.78, "Hall_density_per_atom": 0.243, "Hall_mobility_for_each_nm_of_path_cm2_V_s": 2.15}}, "by_band_in_r²SCAN_for_equal_paths": {"about": "The bands near the Fermi level, upwards in energy, but for those with next to no part. Two that a screw axis sticks together on a face of the zone count as one.", "bands": [{"percent_of_the_conductivity": 14.2, "part_of_the_mean_Hall_coefficient_1e-10_m3_C": 0.419}, {"percent_of_the_conductivity": 31.3, "part_of_the_mean_Hall_coefficient_1e-10_m3_C": 1.0}, {"percent_of_the_conductivity": 54.6, "part_of_the_mean_Hall_coefficient_1e-10_m3_C": 1.66}]}, "magnetoresistance": {"about": "The rise of the resistivity in a field, in % and to no finer than 0.001, for equal paths. It depends only on the field times the path. A mean is over fields and currents along x, y and z. These values have no lab check.", "transverse_mean": {"r²SCAN": {"100 T nm": 0.46, "1000 T nm": 22.0}, "PBEsol": {"100 T nm": 0.53, "1000 T nm": 24.0}, "LAK": {"100 T nm": 0.42, "1000 T nm": 21.0}, "HSE06": {"100 T nm": 0.39, "1000 T nm": 21.0}, "r²SCAN with spin–orbit coupling": {"100 T nm": 0.35, "1000 T nm": 22.0}}, "longitudinal_mean": {"r²SCAN": {"100 T nm": 0.12, "1000 T nm": 7.0}, "PBEsol": {"100 T nm": 0.13, "1000 T nm": 6.9}, "LAK": {"100 T nm": 0.12, "1000 T nm": 7.0}, "HSE06": {"100 T nm": 0.12, "1000 T nm": 7.2}, "r²SCAN with spin–orbit coupling": {"100 T nm": 0.11, "1000 T nm": 6.3}}, "in_r²SCAN_at_100_T_nm": {"field along x": {"current along x": 0.048, "current along y": 0.078, "current along z": 0.75}, "field along y": {"current along x": 0.078, "current along y": 0.048, "current along z": 0.75}, "field along z": {"current along x": 0.55, "current along y": 0.55, "current along z": 0.28}}}, "Fermi_surface": {"r²SCAN": {"rho_lambda_1e-16_ohm_m2": {"along a": 12.3, "along c": 40.5, "mean": 16.0}, "mean_speed_1e5_m_s": 6.3, "ballistic_conductance_1e15_S_m2": {"(001)": 0.231, "(100)": 0.535, "(110)": 0.561, "(101)": 0.526, "(111)": 0.557}}, "PBEsol": {"rho_lambda_1e-16_ohm_m2": {"along a": 11.7, "along c": 39.2, "mean": 15.3}, "mean_speed_1e5_m_s": 5.95, "ballistic_conductance_1e15_S_m2": {"(001)": 0.235, "(100)": 0.559, "(110)": 0.588, "(101)": 0.549, "(111)": 0.584}}, "LAK": {"rho_lambda_1e-16_ohm_m2": {"along a": 12.3, "along c": 40.8, "mean": 16.1}, "mean_speed_1e5_m_s": 6.16, "ballistic_conductance_1e15_S_m2": {"(001)": 0.229, "(100)": 0.535, "(110)": 0.555, "(101)": 0.526, "(111)": 0.551}}, "HSE06": {"rho_lambda_1e-16_ohm_m2": {"along a": 13.7, "along c": 43.3, "mean": 17.7}, "mean_speed_1e5_m_s": 7.63, "ballistic_conductance_1e15_S_m2": {"(001)": 0.223, "(100)": 0.483, "(110)": 0.504, "(101)": 0.475, "(111)": 0.5}}, "r²SCAN with spin–orbit coupling": {"rho_lambda_1e-16_ohm_m2": {"along a": 12.2, "along c": 48.8, "mean": 16.3}, "mean_speed_1e5_m_s": 5.01, "ballistic_conductance_1e15_S_m2": {"(001)": 0.211, "(100)": 0.547, "(110)": 0.542, "(101)": 0.537, "(111)": 0.538}}}, "at_0_K": {"Hall_coefficient_1e-10_m3_C": {"r²SCAN": {"equal_mean_free_paths": {"field along a": 2.15, "field along c": 4.59, "mean": 2.97}, "equal_relaxation_times": {"field along a": 2.57, "field along c": 4.78, "mean": 3.31}}}, "largest_change_of_a_component_with_finer_meshes_and_sheets_in_r²SCAN": {"equal_mean_free_paths": {"1e-10_m3_C": 0.006, "percent_of_the_largest_component": 0.1}, "equal_relaxation_times": {"1e-10_m3_C": 0.007, "percent_of_the_largest_component": 0.1}}}, "copper_calculated_likewise": {"Hall_coefficient_at_295_K_1e-10_m3_C": {"with_the_phonons'_scattering": {"r²SCAN": -0.399, "PBEsol": -0.389, "RPBE": -0.477}, "equal_mean_free_paths": {"r²SCAN": -0.357, "PBEsol": -0.358, "LAK": -0.35, "HSE06": -0.375}, "equal_relaxation_times": {"r²SCAN": -0.452, "PBEsol": -0.453, "LAK": -0.444, "HSE06": -0.472}}, "transverse_magnetoresistance_at_100_T_nm_percent": {"r²SCAN": 0.027, "PBEsol": 0.027, "LAK": 0.027, "HSE06": 0.028}}, "structure_in_r²SCAN": {"conventional_cell": {"lengths_A": [3.1058, 3.1058, 14.1723], "angles_deg": [90.0, 90.0, 90.0]}, "primitive_vectors_A": [[-1.5529, 1.5529, 7.0862], [1.5529, -1.5529, 7.0862], [1.5529, 1.5529, -7.0862]], "fractional_sites": [["Al", 0.0, 0.0, 0.0], ["Al", 0.1958, 0.1958, 0.0], ["Al", 0.8042, 0.8042, 0.0], ["Os", 0.3932, 0.3932, 0.0], ["Os", 0.6068, 0.6068, 0.0]]}, "notes_on_the_results": {"doubts": ["In HSE06 the program warned of a possible lower state, with a gap or unpaired spins, though true metals can get that warning too. None was searched for.", "In r²SCAN its ρλ differs 3.3-fold between directions, so a polycrystal's Hall coefficient can lie far from this mean."]}, "run_times": ["r²SCAN relaxation of the crystal, with a search for lower electronic states, in our DFT code (5 atoms): 60 s on one H200.", "r²SCAN Fermi sheets at 295 K, with their orbits in a magnetic field, in our DFT code (5 atoms): 32 s on 16 vCPUs (AMD EPYC).", "r²SCAN Fermi sheets at 0 K, with their orbits in a magnetic field, in our DFT code, 2 runs (5 atoms): 47 to 51 s each on 16 vCPUs (AMD EPYC, Intel Xeon).", "PBEsol Fermi sheets at 295 K, with their orbits in a magnetic field, in our DFT code (5 atoms): 69 s on 16 vCPUs (Intel Xeon).", "LAK Fermi sheets at 295 K, with their orbits in a magnetic field, in our DFT code (5 atoms): 34 s on 16 vCPUs (AMD EPYC).", "HSE06 Fermi sheets at 295 K, with their orbits in a magnetic field, in our DFT code (5 atoms): 122 s on 16 vCPUs (Intel Xeon).", "r²SCAN with spin–orbit coupling Fermi sheets at 295 K, with their orbits in a magnetic field, in our DFT code (5 atoms): 85 s on 16 vCPUs (AMD EPYC)."]}